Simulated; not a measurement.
{"material": "amorphous Al₀.₉Nb₀.₁O₁.₆ on monolayer MoS₂", "family": "amorphous insulators on monolayer channels", "design": {"channel": "MoS2", "host": "Al", "guest": "Nb", "share": 0.1, "nitrogen": 0}, "what": "one periodic stack of amorphous Al₀.₉Nb₀.₁O₁.₆ and monolayer MoS₂, with two interfaces", "formula": "Al45Mo12Nb5H8O84S24", "method": "A stack is periodic, with one perfect trigonal prismatic sheet of 12 formula units between the two faces of a film of the insulator. The film was melted and quenched alone by the learned potential PET-MAD, with every mass set to 25 u, and four hydrogens on each face, which extra anions balance (two H₂O in an oxide). Restraints kept it within 21 Å, the anions apart, and each hydrogen on an anion near its face. That potential, with D3's dispersion, laid the sheet on the film and set the stack's height. Then r²SCAN+rVV10 relaxed its atoms for up to about eight steps at Γ, and r²SCAN at one other k-point lined up the sheet and the film's middle by the potentials at their atoms. The insulator's edges are medians over 6 cells of the glass alone, which PET-MAD quenched and r²SCAN relaxed. They are from PBE0 with 1/ε∞ of exact exchange, in one snapshot of PET-MAD's zero-point and 300 K vibrations. The sheet is cut from the 2H crystal, as r²SCAN+rVV10 relaxes that. Its edges are the free sheet's in HSE06, each moved as spin–orbit coupling moves r²SCAN's. The code is our DFT code, but for the crystal, the spin–orbit shifts and the glass's ε∞, which are VASP's.", "check_against_measurements": {"summary": "This method failed its check, against 20 barriers for holes by photoemission on MoS₂ and WS₂ of one or more layers. A change of insulator was 1.31 eV off (root mean square), where 0.5 was allowed and predicting no change gives 1.28. The values were 1.0 eV off, and the worst, one each of TiO₂ and ZnO, 2.5 eV. Three changes of channel on silica were 0.95 eV off, against 0.57. Six conduction edges by internal photoemission were from 0.4 eV too low to 1.4 eV too high. These figures are from before hydrogen was tethered to the anions in the melt. The channel's gap, which the barrier for electrons subtracts, is unchecked, as are the density, the permittivity and the bonds.", "properties": {}}, "caveats": ["The barriers rest on the dipoles of the film's faces, which the potential and the assumed amount of hydrogen set, and the standard errors leave that out. The potential feels no long-range field, and nothing keeps a film unpolarised. So a stack's barriers are for the film's middle, between faces whose own can differ by 2 eV. An insulator that is grown on a sheet may meet it quite differently, and its screening of the sheet's gap isn't included.", "A stack has a gap if r²SCAN gives it over 0.3 eV at its one k-point. The others are averaged in, and the mean is unsound if they are the majority.", "By our own rule, a cell is partly crystallised if its cations' strongest Bragg peak is over half a perfect crystal's. Glassy ones have 0.15 to 0.4 of it, and some lie between.", "The hybrid's gaps of these glasses can miss those of real films by about 2 eV either way. Silica's is 9.9 eV against a measured 8.9 (Afanas'ev and Stesmans, 2000).", "The quick quench leaves defects in some films, such as molecules of water, or silicon with under four anions."], "against_photoemission": "This very pair wasn't compared. In the check's Al₂O₃ on monolayer MoS₂, the insulator's conduction edge over the channel's valence edge is 0.31 eV above one group's measured value, and the barrier for holes is 0.61 eV below one group's measured value. In the check's Al₂O₃ on multilayer MoS₂, the barrier for holes is within 0.1 eV of the median of 2 series of measurements (whose values span 0.0 eV). This design may miss by another amount.", "this_stack": {"electron_barrier_ev": 2.334, "hole_barrier_ev": 2.501, "r2scan_gap_at_one_k_point_ev": 2.14}, "mean_of_all_stacks": {"electron_barrier_ev": 1.982, "hole_barrier_ev": 2.853, "percent_with_a_gap": 100.0}, "partly_crystallised": false, "strongest_bragg_peak_of_the_cations": 0.2, "closest_pair_across_without_hydrogen": {"atoms": "S–O", "angstrom": 3.0}, "hydrogens_on_no_anion": 0, "oxygens_with_two_or_more_hydrogens": 1, "quench_ps": 14.7, "structure_from_learned_potential": {"lattice_angstrom": [[11.0, 0.0, 0.0], [-5.5, 9.526, 0.0], [0.0, 0.0, 27.413]], "sites_fractional": [["Mo", 0.1838, 0.6778, 0.0536], ["S", 0.8513, 0.3439, 0.9997], ["S", 0.8505, 0.3445, 0.111], ["Mo", 0.3499, 0.011, 0.0539], ["S", 0.0164, 0.6773, 0.9969], ["S", 0.0191, 0.6817, 0.1097], ["Mo", 0.1834, 0.177, 0.054], ["S", 0.849, 0.8442, 0.997], ["S", 0.851, 0.8446, 0.1105], ["Mo", 0.3505, 0.5112, 0.0541], ["S", 0.0171, 0.1773, 0.9977], ["S", 0.0171, 0.1764, 0.1111], ["Mo", 0.517, 0.844, 0.054], ["S", 0.1837, 0.5099, 0.9974], ["S", 0.1845, 0.5124, 0.111], ["Mo", 0.5168, 0.3443, 0.0545], ["S", 0.1845, 0.012, 0.9969], ["S", 0.1831, 0.0105, 0.1103], ["Mo", 0.6836, 0.6782, 0.0542], ["S", 0.3506, 0.3445, 0.9976], ["S", 0.3493, 0.3443, 0.1106], ["Mo", 0.8502, 0.0104, 0.0541], ["S", 0.517, 0.6775, 0.9975], ["S", 0.5168, 0.6781, 0.1107], ["Mo", 0.682, 0.1758, 0.0547], ["S", 0.3509, 0.8448, 0.9972], ["S", 0.3501, 0.8446, 0.1105], ["Mo", 0.8508, 0.5129, 0.0546], ["S", 0.5171, 0.1781, 0.9977], ["S", 0.5155, 0.1769, 0.1112], ["Mo", 0.017, 0.8453, 0.0532], ["S", 0.6834, 0.5114, 0.9979], ["S", 0.6837, 0.5122, 0.1112], ["Mo", 0.0191, 0.3439, 0.0548], ["S", 0.6837, 0.0111, 0.9976], ["S", 0.6833, 0.01, 0.111], ["O", 0.3815, 0.6087, 0.3284], ["Al", 0.4455, 0.7673, 0.3604], ["O", 0.6688, 0.6764, 0.531], ["O", 0.4952, 0.6623, 0.6954], ["Al", 0.3855, 0.5328, 0.6534], ["Al", 0.7408, 0.1087, 0.6928], ["Al", 0.7168, 0.4638, 0.3154], ["O", 0.9388, 0.0676, 0.7848], ["O", 0.7509, 0.4931, 0.383], ["Al", 0.9094, 0.5046, 0.4021], ["O", 0.4798, 0.9592, 0.573], ["Al", 0.496, 0.3406, 0.6108], ["Al", 0.6407, 0.9931, 0.4671], ["O", 0.3754, 0.942, 0.7875], ["O", 0.4226, 0.1508, 0.6184], ["O", 0.9212, 0.1662, 0.2825], ["O", 0.5107, 0.8381, 0.7512], ["Al", 0.841, 0.747, 0.5223], ["O", 0.2023, 0.3161, 0.841], ["Al", 0.8908, 0.0565, 0.526], ["Al", 0.9443, 0.0257, 0.6395], ["O", 0.9552, 0.8807, 0.624], ["O", 0.2064, 0.0825, 0.7961], ["O", 0.658, 0.4898, 0.7158], ["O", 0.1788, 0.711, 0.4919], ["O", 0.9528, 0.2042, 0.4842], ["Al", 0.3922, 0.3062, 0.4967], ["O", 0.5013, 0.5093, 0.3881], ["O", 0.2524, 0.97, 0.7047], ["O", 0.724, 0.1028, 0.7581], ["O", 0.0003, 0.4881, 0.6321], ["O", 0.0267, 0.6816, 0.3864], ["Nb", 0.8238, 0.3679, 0.6102], ["O", 0.9436, 0.6786, 0.5548], ["O", 0.8999, 0.6956, 0.4693], ["O", 0.9411, 0.1001, 0.3867], ["Al", 0.3494, 0.762, 0.4757], ["O", 0.783, 0.5259, 0.8088], ["Al", 0.0022, 0.6287, 0.5003], ["O", 0.0913, 0.1731, 0.6616], ["O", 0.4203, 0.0931, 0.3957], ["Al", 0.5073, 0.829, 0.6788], ["O", 0.941, 0.613, 0.7163], ["O", 0.5394, 0.0135, 0.6852], ["O", 0.1872, 0.9434, 0.5592], ["O", 0.8995, 0.8285, 0.3737], ["Al", 0.3677, 0.5221, 0.4225], ["Al", 0.4873, 0.5781, 0.5346], ["O", 0.8141, 0.9873, 0.6899], ["O", 0.4324, 0.7193, 0.5224], ["O", 0.1125, 0.7542, 0.643], ["Al", 0.01, 0.7644, 0.3305], ["O", 0.7172, 0.7503, 0.7591], ["O", 0.5561, 0.3078, 0.3389], ["Al", 0.3158, 0.0541, 0.7628], ["Al", 0.912, 0.2153, 0.768], ["Nb", 0.8505, 0.2679, 0.3175], ["O", 0.9563, 0.556, 0.2016], ["Al", 0.8608, 0.9217, 0.7425], ["Al", 0.6801, 0.0219, 0.588], ["O", 0.4004, 0.067, 0.2838], ["O", 0.1626, 0.9321, 0.3422], ["Al", 0.1206, 0.1716, 0.8031], ["Al", 0.5667, 0.0098, 0.792], ["O", 0.5997, 0.5317, 0.292], ["O", 0.1233, 0.3091, 0.7559], ["Al", 0.3255, 0.7655, 0.7668], ["O", 0.4253, 0.5904, 0.5939], ["Al", 0.4442, 0.7698, 0.5853], ["O", 0.4567, 0.3823, 0.5546], ["O", 0.3213, 0.6153, 0.7896], ["O", 0.6005, 0.1895, 0.8171], ["Al", 0.2684, 0.4379, 0.7946], ["O", 0.906, 0.3299, 0.8125], ["Al", 0.9929, 0.5803, 0.2627], ["Al", 0.168, 0.6269, 0.6618], ["Nb", 0.8061, 0.6257, 0.7485], ["O", 0.6334, 0.799, 0.3495], ["Al", 0.5672, 0.3923, 0.3959], ["O", 0.4619, 0.9447, 0.4647], ["Al", 0.8496, 0.2912, 0.4846], ["O", 0.4282, 0.4646, 0.7642], ["O", 0.7629, 0.3699, 0.8993], ["O", 0.9579, 0.9402, 0.5146], ["O", 0.9221, 0.367, 0.3756], ["Al", 0.0489, 0.8141, 0.5976], ["Nb", 0.0935, 0.2164, 0.4263], ["O", 0.5918, 0.9345, 0.8455], ["Al", 0.0899, 0.3088, 0.6905], ["O", 0.8347, 0.3336, 0.5457], ["Al", 0.9897, 0.7975, 0.4204], ["O", 0.196, 0.711, 0.7231], ["O", 0.3996, 0.4731, 0.4805], ["O", 0.4247, 0.3921, 0.6604], ["O", 0.4494, 0.2037, 0.7266], ["O", 0.2273, 0.1929, 0.3925], ["O", 0.7359, 0.173, 0.6302], ["Al", 0.2816, 0.9012, 0.3029], ["Al", 0.5079, 0.1223, 0.3349], ["O", 0.3849, 0.1211, 0.509], ["O", 0.8751, 0.6222, 0.2979], ["O", 0.3999, 0.8846, 0.3412], ["O", 0.9134, 0.2662, 0.705], ["Nb", 0.7591, 0.3507, 0.8325], ["O", 0.9651, 0.8401, 0.7334], ["O", 0.6828, 0.1769, 0.4589], ["O", 0.2099, 0.4809, 0.6715], ["Al", 0.0937, 0.7988, 0.7041], ["Al", 0.4772, 0.3773, 0.721], ["Al", 0.153, 0.0144, 0.5042], ["O", 0.1286, 0.7504, 0.283], ["Al", 0.5169, 0.6687, 0.7622], ["O", 0.554, 0.6901, 0.8329], ["Al", 0.2438, 0.0445, 0.3906], ["Al", 0.5405, 0.6158, 0.3342], ["O", 0.5179, 0.3108, 0.4524], ["O", 0.6751, 0.1306, 0.3375], ["O", 0.7105, 0.0093, 0.5252], ["O", 0.3885, 0.6933, 0.4216], ["Al", 0.4959, 0.129, 0.4561], ["O", 0.784, 0.3682, 0.2825], ["O", 0.0476, 0.464, 0.2865], ["O", 0.9253, 0.4683, 0.4647], ["O", 0.8778, 0.074, 0.5891], ["Al", 0.7956, 0.9121, 0.3829], ["O", 0.6798, 0.4065, 0.6184], ["O", 0.6061, 0.8652, 0.6217], ["O", 0.3451, 0.7432, 0.641], ["O", 0.1419, 0.9469, 0.4432], ["Al", 0.4201, 0.0772, 0.677], ["O", 0.7183, 0.9163, 0.4367], ["O", 0.1828, 0.4038, 0.4143], ["O", 0.1969, 0.1903, 0.489], ["Al", 0.3752, 0.0347, 0.5656], ["H", 0.0118, 0.213, 0.2672], ["H", 0.5148, 0.4465, 0.2825], ["H", 0.1394, 0.503, 0.3015], ["H", 0.871, 0.5505, 0.1906], ["H", 0.6416, 0.6958, 0.8414], ["H", 0.8003, 0.362, 0.9308], ["H", 0.5663, 0.7865, 0.8423], ["H", 0.5733, 0.9608, 0.8767]]}, "structure_after_r2scan": {"lattice_angstrom": [[11.0, 0.0, 0.0], [-5.5, 9.526, 0.0], [0.0, 0.0, 27.413]], "sites_fractional": [["Mo", 0.2553, 0.7023, 0.0512], ["S", 0.9229, 0.3695, 0.9954], ["S", 0.9224, 0.3686, 0.1081], ["Mo", 0.4218, 0.0355, 0.0517], ["S", 0.0886, 0.7025, 0.9943], ["S", 0.0899, 0.7035, 0.1083], ["Mo", 0.2556, 0.2024, 0.0515], ["S", 0.9219, 0.8693, 0.9946], ["S", 0.9228, 0.8697, 0.1086], ["Mo", 0.4223, 0.5359, 0.0514], ["S", 0.0893, 0.2023, 0.9944], ["S", 0.0892, 0.2025, 0.1085], ["Mo", 0.5888, 0.8691, 0.0515], ["S", 0.256, 0.5357, 0.9943], ["S", 0.2557, 0.536, 0.1084], ["Mo", 0.5888, 0.3691, 0.0516], ["S", 0.2558, 0.0359, 0.9945], ["S", 0.2552, 0.0356, 0.1086], ["Mo", 0.7555, 0.7029, 0.0518], ["S", 0.4225, 0.3691, 0.9945], ["S", 0.4221, 0.3692, 0.1085], ["Mo", 0.9223, 0.0362, 0.0515], ["S", 0.5892, 0.7026, 0.9946], ["S", 0.5885, 0.7026, 0.1086], ["Mo", 0.7545, 0.2017, 0.0515], ["S", 0.4223, 0.8694, 0.9945], ["S", 0.4217, 0.8685, 0.1085], ["Mo", 0.9226, 0.537, 0.0518], ["S", 0.5873, 0.2014, 0.9948], ["S", 0.5886, 0.2023, 0.1087], ["Mo", 0.0891, 0.8693, 0.0514], ["S", 0.7555, 0.5369, 0.995], ["S", 0.7553, 0.536, 0.1086], ["Mo", 0.09, 0.3691, 0.0514], ["S", 0.7553, 0.0358, 0.9944], ["S", 0.7553, 0.0357, 0.1085], ["O", 0.362, 0.6026, 0.3281], ["Al", 0.4238, 0.7596, 0.3607], ["O", 0.6491, 0.6691, 0.5314], ["O", 0.4764, 0.6545, 0.6959], ["Al", 0.3663, 0.5256, 0.6539], ["Al", 0.7206, 0.1009, 0.6936], ["Al", 0.6988, 0.4592, 0.3156], ["O", 0.9179, 0.0597, 0.786], ["O", 0.7326, 0.4897, 0.3837], ["Al", 0.8908, 0.5006, 0.4026], ["O", 0.4596, 0.9516, 0.574], ["Al", 0.4772, 0.3338, 0.6116], ["Al", 0.6229, 0.9879, 0.4677], ["O", 0.3568, 0.9366, 0.7877], ["O", 0.4036, 0.1441, 0.6189], ["O", 0.9013, 0.1622, 0.2823], ["O", 0.4906, 0.83, 0.7517], ["Al", 0.821, 0.7407, 0.5222], ["O", 0.1809, 0.3095, 0.8418], ["Al", 0.8713, 0.0508, 0.5271], ["Al", 0.9248, 0.0182, 0.6409], ["O", 0.9388, 0.8739, 0.6271], ["O", 0.1869, 0.0767, 0.7967], ["O", 0.6376, 0.4808, 0.7183], ["O", 0.1612, 0.7063, 0.4933], ["O", 0.9351, 0.1992, 0.4855], ["Al", 0.3743, 0.2995, 0.4974], ["O", 0.4815, 0.5041, 0.3886], ["O", 0.2323, 0.9629, 0.7049], ["O", 0.7029, 0.0958, 0.7589], ["O", 0.9819, 0.4803, 0.6325], ["O", 0.0088, 0.6775, 0.3867], ["Nb", 0.805, 0.3605, 0.6109], ["O", 0.9249, 0.6749, 0.5551], ["O", 0.8819, 0.691, 0.4695], ["O", 0.9244, 0.0939, 0.3881], ["Al", 0.3314, 0.7568, 0.4764], ["O", 0.7691, 0.5186, 0.81], ["Al", 0.9843, 0.6248, 0.5008], ["O", 0.0715, 0.1662, 0.6625], ["O", 0.4027, 0.0878, 0.3961], ["Al", 0.4881, 0.8213, 0.6794], ["O", 0.9191, 0.6066, 0.7147], ["O", 0.5199, 0.0061, 0.6859], ["O", 0.1683, 0.9392, 0.5598], ["O", 0.8803, 0.8231, 0.3736], ["Al", 0.3486, 0.5159, 0.4236], ["Al", 0.468, 0.5705, 0.5352], ["O", 0.7942, 0.9792, 0.6912], ["O", 0.4146, 0.7135, 0.5228], ["O", 0.0959, 0.7482, 0.6427], ["Al", 0.9918, 0.7611, 0.3304], ["O", 0.6973, 0.7419, 0.76], ["O", 0.538, 0.3049, 0.3394], ["Al", 0.2949, 0.0469, 0.7629], ["Al", 0.8909, 0.2068, 0.7686], ["Nb", 0.832, 0.2642, 0.318], ["O", 0.9441, 0.5616, 0.2013], ["Al", 0.8413, 0.9131, 0.7438], ["Al", 0.66, 0.0147, 0.5888], ["O", 0.3824, 0.0637, 0.2846], ["O", 0.1442, 0.9285, 0.3429], ["Al", 0.1003, 0.1652, 0.8037], ["Al", 0.5474, 0.006, 0.7938], ["O", 0.5858, 0.532, 0.2922], ["O", 0.1035, 0.3008, 0.7564], ["Al", 0.3058, 0.7591, 0.7669], ["O", 0.4058, 0.5828, 0.5944], ["Al", 0.4247, 0.7624, 0.5858], ["O", 0.4396, 0.3763, 0.5552], ["O", 0.2989, 0.6079, 0.7901], ["O", 0.5862, 0.1845, 0.8206], ["Al", 0.2476, 0.4312, 0.7953], ["O", 0.8895, 0.323, 0.8133], ["Al", 0.9768, 0.5793, 0.2628], ["Al", 0.1487, 0.6199, 0.6623], ["Nb", 0.7878, 0.6184, 0.7497], ["O", 0.613, 0.7933, 0.3508], ["Al", 0.5492, 0.3887, 0.3964], ["O", 0.4442, 0.9393, 0.465], ["Al", 0.8323, 0.2869, 0.4849], ["O", 0.4069, 0.4572, 0.765], ["O", 0.762, 0.3637, 0.9029], ["O", 0.9381, 0.9341, 0.5156], ["O", 0.9007, 0.3613, 0.3763], ["Al", 0.0306, 0.809, 0.5981], ["Nb", 0.0764, 0.2117, 0.4276], ["O", 0.5681, 0.9242, 0.8464], ["Al", 0.0701, 0.302, 0.6912], ["O", 0.8146, 0.3261, 0.5464], ["Al", 0.9708, 0.7928, 0.4204], ["O", 0.1741, 0.7036, 0.7238], ["O", 0.3801, 0.466, 0.4813], ["O", 0.4061, 0.3854, 0.6612], ["O", 0.4294, 0.1962, 0.7271], ["O", 0.2117, 0.1898, 0.3941], ["O", 0.7173, 0.166, 0.6311], ["Al", 0.2634, 0.8978, 0.3033], ["Al", 0.4909, 0.121, 0.3353], ["O", 0.3687, 0.1159, 0.5095], ["O", 0.8584, 0.6162, 0.299], ["O", 0.3775, 0.876, 0.3417], ["O", 0.8933, 0.2583, 0.7058], ["Nb", 0.7464, 0.3457, 0.8354], ["O", 0.9476, 0.8334, 0.7358], ["O", 0.6653, 0.1717, 0.4594], ["O", 0.1909, 0.4738, 0.6724], ["Al", 0.0722, 0.7916, 0.7036], ["Al", 0.4569, 0.37, 0.722], ["Al", 0.1329, 0.0083, 0.5049], ["O", 0.1106, 0.7501, 0.2819], ["Al", 0.4971, 0.6612, 0.7625], ["O", 0.5324, 0.6829, 0.8332], ["Al", 0.2264, 0.0405, 0.3913], ["Al", 0.5209, 0.6103, 0.3346], ["O", 0.4998, 0.3055, 0.4526], ["O", 0.6564, 0.1266, 0.3383], ["O", 0.6915, 0.0053, 0.5261], ["O", 0.3684, 0.6864, 0.4221], ["Al", 0.4786, 0.1241, 0.4564], ["O", 0.7629, 0.3614, 0.2822], ["O", 0.0276, 0.4613, 0.2883], ["O", 0.9069, 0.4644, 0.4654], ["O", 0.8577, 0.065, 0.5903], ["Al", 0.7767, 0.9068, 0.3835], ["O", 0.6605, 0.3983, 0.6199], ["O", 0.5865, 0.8578, 0.6224], ["O", 0.3263, 0.7346, 0.6419], ["O", 0.1224, 0.9422, 0.4437], ["Al", 0.4006, 0.0697, 0.6774], ["O", 0.7025, 0.9119, 0.438], ["O", 0.1635, 0.3987, 0.4152], ["O", 0.1789, 0.1845, 0.4901], ["Al", 0.3566, 0.0285, 0.5659], ["H", 0.9976, 0.2014, 0.2725], ["H", 0.505, 0.4538, 0.277], ["H", 0.1202, 0.4986, 0.3025], ["H", 0.8711, 0.4718, 0.1902], ["H", 0.6209, 0.6906, 0.8416], ["H", 0.8308, 0.3683, 0.9265], ["H", 0.5428, 0.7786, 0.843], ["H", 0.5556, 0.9535, 0.8781]]}, "definitions": "The barrier for holes is the channel's valence edge less the insulator's, and that for electrons is the insulator's conduction edge less the channel's. By our own rule, the glass's valence edge passes over one filled level for every 20 anions, which in oxides usually puts it 0.2 to 0.7 eV under the highest, and with nitrogen can put it further. Its conduction edge passes over up to as many empty levels that are spread over fewer than ten atoms.", "run_times": ["r²SCAN and HSE06 on the channel in our DFT code, 2 runs (3 to 12 atoms): 8 to 30 s each on 16 vCPUs (AMD EPYC, Intel Xeon).", "melt, quench and vibrations of the glass with PET-MAD, 6 runs (120 atoms): 2,654 to 5,078 s each on 4 vCPUs (AMD EPYC).", "r²SCAN relaxation of the glass in our DFT code, 6 runs (120 atoms): 116 to 517 s each on 16 vCPUs (AMD EPYC, Intel Xeon).", "levels of the glass in our DFT code, once with HSE06 and twice with dielectric-dependent PBE0, 6 runs (120 atoms): 138 to 268 s each on 16 vCPUs (AMD EPYC).", "melt and quench of the film with PET-MAD, 16 runs (142 atoms): 1,192 to 1,710 s each on 4 vCPUs (Intel Xeon).", "relaxation of the sheet on the film with PET-MAD and D3, 16 runs (178 atoms): 500 to 867 s each on 4 vCPUs (AMD EPYC).", "r²SCAN+rVV10 relaxation of the stack in our DFT code, 16 runs (178 atoms): 46 to 135 s each on 16 vCPUs (AMD EPYC, Intel Xeon)."]}